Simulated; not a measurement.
{"formula": "Cs3LiF4", "space_group": "C2/m", "property": "spin–orbit splittings at the band edges", "method": {"name": "r²SCAN with spin–orbit coupling", "program": "dft", "known_error": "In our tests on 11 semiconductors with no atom heavier than tellurium, r²SCAN's split-off energies were typically 5% under the measured ones (in Carrier and Wei, arXiv:cond-mat/0403409), while its gaps are usually too narrow, and its spin splittings have had only one test against measurement (Sakano et al., arXiv:1205.3005)."}, "notes": ["The bands, and so the gap, were made self-consistent with spin–orbit coupling, with no atom moved.", "The crystal has an inversion, which with time reversal keeps every level twofold, so no band's spins are split.", "Coordinates of k are in the reciprocal axes of the conventional cell.", "The remaining notes are on the crystal's structure and ground state.", "The gap of a halide in r²SCAN is typically 25 to 35% too narrow, by our tests."], "values": {"r²SCAN_gap_without_the_coupling_eV": 6.65, "r²SCAN_gap_with_the_coupling_eV": 6.63, "valence_top_at": "zone-boundary point k = (1, 0, 0)", "conduction_bottom_at": "Γ", "valence_spin_splitting_meV": 0, "valence_spin_splitting_coefficient_α_eV_Å": 0, "conduction_spin_splitting_meV": 0, "conduction_spin_splitting_coefficient_α_eV_Å": 0}, "structure": {"cell": {"a": 13.677, "b": 6.038, "c": 8.869, "beta": 104.09}, "sites": [["Cs", "4i", 0.0721, 0, 0.7335], ["Cs", "4i", 0.1906, 0, 0.1485], ["Cs", "4i", 0.3672, 0, 0.5979], ["Li", "4i", 0.4198, 0, 0.0415], ["F", "4g", 0, 0.2681, 0], ["F", "4i", 0.1442, 0, 0.4526], ["F", "4i", 0.2956, 0, 0.8946], ["F", "4i", 0.4122, 0, 0.2528]], "relaxed_in": "r²SCAN", "starting_structure": "a calculated one from the Materials Project"}, "ground_state": {"method": "r²SCAN", "program": "dft", "energy_above_hull_meV_per_atom": 12, "magnetic_order": "none"}, "notes_on_the_results": {"notes": ["Without the coupling, neither edge is a threefold level that lies clear of the other bands, so no split-off energy is given."]}, "run_times": {"this_property": ["r²SCAN+SOC single point with band energies (16 atoms, 30 k-points, with a search for the band edges over many further k-points): 8 s on 16 vCPUs (AMD EPYC)."]}}